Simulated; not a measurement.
{"formula": "Fe2P5O16", "space_group": "P2/c", "property": "band gap", "method": {"name": "HSE06, without phonons or spin–orbit coupling", "program": "dft", "known_error": "In our tests on 44 magnetic insulators of 3d metals, HSE06 missed the measured gap, mostly an edge of absorption, by 0.7 eV on average, and was usually too wide."}, "notes": ["The least direct gap is taken within one spin.", "HSE06 can hold up moments and open a false gap in a compound that is really a metal, as many with one d electron or a mixed valence are.", "Coordinates of k are in the reciprocal axes of the conventional cell.", "The remaining notes are on the crystal's structure and ground state.", "r²SCAN+U can choose the wrong magnetic order, or give one to a crystal that really has none."], "caution": "The crystal's structure or ground state is in some doubt; see the notes after the results.", "structure": {"cell": {"a": 5.028, "b": 6.733, "c": 18.758, "beta": 90.38}, "sites": [["Fe", "4g", 0.2495, 0.1827, 0.4068], ["P", "2e", 0, 0.261, 0.25], ["P", "4g", 0.2408, 0.1278, 0.578], ["P", "4g", 0.261, 0.4623, 0.1312], ["O", "4g", 0.0428, 0.0534, 0.9305], ["O", "4g", 0.0654, 0.3626, 0.0829], ["O", "4g", 0.1473, 0.1431, 0.3048], ["O", "4g", 0.2019, 0.4092, 0.2127], ["O", "4g", 0.2179, 0.3065, 0.6347], ["O", "4g", 0.3437, 0.2152, 0.509], ["O", "4g", 0.425, 0.0212, 0.1122], ["O", "4g", 0.4499, 0.4251, 0.3821]], "relaxed_in": "r²SCAN+U (U = 2.5 eV on Fe)", "starting_structure": "a calculated one from the Materials Project"}, "values": {"band_gap_eV": 0.27, "gap_type": "indirect", "valence_top_at": "zone-boundary point k = (0.5, 0.5, 0)", "conduction_bottom_at": "zone-boundary point k = (0, 0.5, 0)", "least_direct_gap_eV": 0.47, "least_direct_gap_at": "zone-boundary point k = (0, 0.5, 0)", "sizes_of_the_largest_moments_within_atomic_spheres_μB": {"Fe": 4.02}}, "ground_state": {"method": "r²SCAN+U", "program": "dft", "energy_above_hull_meV_per_atom": 43, "band_gap_eV": 0.0, "magnetic_order": "ferromagnetic", "kind_of_order_is_decided_in_this_method": false}, "notes_on_the_results": {"notes": ["Both edges belong to the majority spin.", "The remaining notes are on the crystal's structure and ground state.", "The magnetic order is undecided, since the lowest states are too close to rank with confidence.", "The ground state's Fermi level lies about 0.2 eV below a gap of about 2.6 eV, with 2 holes between them for every 46 atoms. A functional without exact exchange, or a high symmetry, can spread out a carrier that the real crystal traps.", "The crystal comes out as a metal with its U, which suits insulators: a U favours moments, and an order of charges or orbitals that would open a gap can be missed."]}, "run_times": {"this_property": ["HSE06 single point with band energies, 3 runs (46 atoms, 24 k-points, spin-polarised): from 1.8 min (bands at 5 k-points) to 2.1 min (bands at 6 k-points) on 32 vCPUs (AMD EPYC), summing to 5.8 min.", "PBEsol+U single point, 2 runs (46 atoms, 9 k-points, spin-polarised): 23 s each on 4 vCPUs (AMD EPYC).", "PBEsol+U search for the lowest filling of the orbitals (46 atoms, 9 k-points, spin-polarised, light settings): 89 s on 4 vCPUs (AMD EPYC).", "Together these used 3.3 vCPU-hours."]}}